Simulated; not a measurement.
{"formula": "Ca2ZnSi2O7", "space_group": "P-42_1m", "property": "Raman spectrum", "method": {"name": "harmonic modes at Γ, from force constants, Born charges and Raman tensors by perturbation theory in r²SCAN, with Placzek's formula for a powder's areas at 532 nm and 300 K, off resonance", "program": "The DFT code, with our own scripts for the modes, their symmetries and their areas", "known_error": "In our tests on 40 insulators, half of 110 measured Raman lines were met within 1.4%, and nine in ten within 7%; the line of largest area was the one that is measured strongest in 8 of 10 crystals (whose spectra we took from memory), and no efficiency was set against a measured one."}, "notes": ["Strongest means of largest area. Widths aren't calculated, and a narrow line may stand taller.", "Only a few kinds of bond are examined in naming a mode's motion, so it may also stretch others.", "The remaining notes are on the crystal's structure and ground state.", "The gap in r²SCAN is typically 20 to 30% too narrow, by our tests."], "caution": "Some of these results are doubtful; see the notes after them.", "values": {"lines_allowed_by_symmetry": 45, "strongest_line_cm-1": 909, "strongest_line_percent_of_area": 27, "strongest_line_efficiency_1e-9_per_cm_per_sr": 28, "total_efficiency_1e-9_per_cm_per_sr": 110, "lines": [{"frequency_cm-1": 69, "symmetry": "E", "area_percent_of_strongest": "<1", "kinetic_energy_and_motion": "O 51%, Ca 24%, Zn 17%"}, {"frequency_cm-1": 81, "symmetry": "B1", "area_percent_of_strongest": 24, "kinetic_energy_and_motion": "Ca 77%, Zn 16%"}, {"frequency_cm-1": 124, "symmetry": "E", "area_percent_of_strongest": 3, "kinetic_energy_and_motion": "Ca 45%, O 32%, Zn 16%"}, {"frequency_cm-1": 130, "symmetry": "A1", "area_percent_of_strongest": 2, "kinetic_energy_and_motion": "Ca 93%"}, {"frequency_cm-1": 132, "symmetry": "B1", "area_percent_of_strongest": "<1", "kinetic_energy_and_motion": "Zn 55%, O 22%"}, {"frequency_cm-1": 140, "symmetry": "E", "area_percent_of_strongest": 5, "kinetic_energy_and_motion": "O 40%, Zn 28%, Ca 21%"}, {"frequency_cm-1": 159, "symmetry": "E", "area_percent_of_strongest": 2, "kinetic_energy_and_motion": "Ca 65%, Zn 17%"}, {"frequency_cm-1": 162, "symmetry": "E", "area_percent_of_strongest": 26, "kinetic_energy_and_motion": "O 57%, Ca 25%"}, {"frequency_cm-1": 162, "symmetry": "B1", "area_percent_of_strongest": "<1", "kinetic_energy_and_motion": "O 66%"}, {"frequency_cm-1": 168, "symmetry": "B2", "area_percent_of_strongest": 1, "kinetic_energy_and_motion": "Zn 49%, Ca 29%, O 18%"}, {"frequency_cm-1": 195, "symmetry": "B2", "area_percent_of_strongest": "<1", "kinetic_energy_and_motion": "Ca 38%, O 32%, Zn 19%"}, {"frequency_cm-1": 196, "symmetry": "A1", "area_percent_of_strongest": "<1", "kinetic_energy_and_motion": "O 62%, Si 27%; shifts Si₂O₇ groups"}, {"frequency_cm-1": 200, "symmetry": "E", "area_percent_of_strongest": 4, "kinetic_energy_and_motion": "O 60%, Zn 18%, Si 16%"}, {"frequency_cm-1": 219, "symmetry": "A1", "area_percent_of_strongest": 14, "kinetic_energy_and_motion": "O 43%, Ca 37%, Si 20%"}, {"frequency_cm-1": 253, "symmetry": "B1", "area_percent_of_strongest": 3, "kinetic_energy_and_motion": "O 99%; bends Si₂O₇ groups"}, {"frequency_cm-1": 258, "symmetry": "E", "area_percent_of_strongest": 17, "kinetic_energy_and_motion": "O 50%, Ca 40%"}, {"frequency_cm-1": 266, "symmetry": "A1", "area_percent_of_strongest": 2, "kinetic_energy_and_motion": "Ca 53%, O 44%"}, {"frequency_cm-1": 267, "symmetry": "E", "area_percent_of_strongest": 6, "kinetic_energy_and_motion": "Zn 35%, O 28%, Ca 27%"}, {"frequency_cm-1": 267, "symmetry": "B2", "area_percent_of_strongest": 1, "kinetic_energy_and_motion": "O 68%, Ca 25%; bends Si₂O₇ groups"}, {"frequency_cm-1": 283, "symmetry": "B2", "area_percent_of_strongest": "<1", "kinetic_energy_and_motion": "Ca 54%, O 38%"}, {"frequency_cm-1": 306, "symmetry": "A1", "area_percent_of_strongest": "<1", "kinetic_energy_and_motion": "O 94%; bends Si₂O₇ groups"}, {"frequency_cm-1": 311, "symmetry": "E", "area_percent_of_strongest": 35, "kinetic_energy_and_motion": "O 68%, Si 17%; bends Si₂O₇ groups"}, {"frequency_cm-1": 336, "symmetry": "E", "area_percent_of_strongest": "<1", "kinetic_energy_and_motion": "O 75%; bends Si₂O₇ groups"}, {"frequency_cm-1": 370, "symmetry": "B2", "area_percent_of_strongest": "<1", "kinetic_energy_and_motion": "O 61%, Ca 23%, Si 17%; bends Si₂O₇ groups"}, {"frequency_cm-1": 427, "symmetry": "B1", "area_percent_of_strongest": 1, "kinetic_energy_and_motion": "O 80%, Si 18%; bends Si₂O₇ groups"}, {"frequency_cm-1": 452, "symmetry": "E", "area_percent_of_strongest": "<1", "kinetic_energy_and_motion": "O 71%, Si 27%; bends Si₂O₇ groups"}, {"frequency_cm-1": 466, "symmetry": "B1", "area_percent_of_strongest": 4, "kinetic_energy_and_motion": "O 66%, Si 21%; bends Si₂O₇ groups"}, {"frequency_cm-1": 473, "symmetry": "B2", "area_percent_of_strongest": "<1", "kinetic_energy_and_motion": "O 92%; bends Si₂O₇ groups"}, {"frequency_cm-1": 474, "symmetry": "A1", "area_percent_of_strongest": 15, "kinetic_energy_and_motion": "O 94%; bends Si₂O₇ groups"}, {"frequency_cm-1": 487, "symmetry": "E", "area_percent_of_strongest": "<1", "kinetic_energy_and_motion": "O 78%; bends Si₂O₇ groups"}, {"frequency_cm-1": 532, "symmetry": "E", "area_percent_of_strongest": 1, "kinetic_energy_and_motion": "O 76%, Si 19%; bends Si₂O₇ groups"}, {"frequency_cm-1": 592, "symmetry": "E", "area_percent_of_strongest": "<1", "kinetic_energy_and_motion": "O 80%; bends Si₂O₇ groups"}, {"frequency_cm-1": 609, "symmetry": "B2", "area_percent_of_strongest": "<1", "kinetic_energy_and_motion": "O 79%, Si 17%; bends Si₂O₇ groups"}, {"frequency_cm-1": 613, "symmetry": "A1", "area_percent_of_strongest": 29, "kinetic_energy_and_motion": "O 74%, Si 26%; bends Si₂O₇ groups"}, {"frequency_cm-1": 658, "symmetry": "A1", "area_percent_of_strongest": 65, "kinetic_energy_and_motion": "Si 50%, O 49%; stretches Si–O symmetrically"}, {"frequency_cm-1": 672, "symmetry": "B2", "area_percent_of_strongest": "<1", "kinetic_energy_and_motion": "Si 52%, O 48%; stretches Si–O symmetrically"}, {"frequency_cm-1": 842, "symmetry": "E", "area_percent_of_strongest": "<1", "kinetic_energy_and_motion": "O 88%; stretches Si–O symmetrically"}, {"frequency_cm-1": 908, "symmetry": "B2", "area_percent_of_strongest": "<1", "kinetic_energy_and_motion": "O 77%, Si 23%; stretches Si–O symmetrically"}, {"frequency_cm-1": 909, "symmetry": "A1", "area_percent_of_strongest": 100, "kinetic_energy_and_motion": "O 79%, Si 20%; stretches Si–O symmetrically"}, {"frequency_cm-1": 915, "symmetry": "E", "area_percent_of_strongest": "<1", "kinetic_energy_and_motion": "O 57%, Si 43%; stretches Si–O antisymmetrically"}, {"frequency_cm-1": 916, "symmetry": "B1", "area_percent_of_strongest": "<1", "kinetic_energy_and_motion": "O 61%, Si 39%; stretches Si–O antisymmetrically"}, {"frequency_cm-1": 981, "symmetry": "E", "area_percent_of_strongest": "<1", "kinetic_energy_and_motion": "O 68%, Si 32%; stretches Si–O antisymmetrically"}, {"frequency_cm-1": 1015, "symmetry": "A1", "area_percent_of_strongest": 8, "kinetic_energy_and_motion": "O 55%, Si 45%; stretches Si–O antisymmetrically"}, {"frequency_cm-1": 1017, "symmetry": "B2", "area_percent_of_strongest": "<1", "kinetic_energy_and_motion": "O 53%, Si 47%; stretches Si–O antisymmetrically"}, {"frequency_cm-1": 1026, "symmetry": "E", "area_percent_of_strongest": "<1", "kinetic_energy_and_motion": "O 72%, Si 28%; stretches Si–O antisymmetrically"}], "optical_modes_by_where_symmetry_allows_them": {"Raman": "10A1 + 7B1", "Raman and infrared": "10B2 + 18E", "neither Raman nor infrared": "6A2"}, "mean_electronic_permittivity": 2.88}, "structure": {"cell": {"a": 7.81, "c": 4.992}, "sites": [["Ca", "4e", 0.1681, 0.6681, 0.4967], ["Zn", "2a", 0, 0, 0], ["Si", "4e", 0.359, 0.859, 0.066], ["O", "2c", 0, 0.5, 0.8167], ["O", "4e", 0.3584, 0.8584, 0.746], ["O", "8f", 0.0823, 0.1852, 0.7796]], "relaxed_in": "r²SCAN", "starting_structure": "a measured one from the Crystallography Open Database"}, "ground_state": {"method": "r²SCAN", "program": "dft", "energy_above_hull_meV_per_atom": 8, "magnetic_order": "none"}, "notes_on_the_results": {"notes": ["In the vibration at 909 cm⁻¹, with the largest move of an atom taken as 0.1 Å, the first-order changes of length include −0.07 to +0.11 Å for Si–O (1.60 to 1.66 Å long, and changing most at 1.60), −0.07 Å for Zn–O (1.93 Å long) and −0.06 to +0.01 Å for Ca–O (2.39 to 2.71 Å long, and changing most at 2.44).", "For the three strongest lines, the sites with at least 15% of the kinetic energy are: O3 (55%), O2 (24%) and Si (20%) in the A1 line at 909 cm⁻¹; Si (50%) and O1 (22%) in the A1 line at 658 cm⁻¹; O2 (39%), O3 (23%) and Si (17%) in the E line at 311 cm⁻¹. An element's sites are numbered in the structure's order.", "Polar modes are given at their transverse frequencies, with only the Raman area that is scattered within about 15 cm⁻¹ of those. Their longitudinal and oblique waves scatter at other frequencies, up to 1091 cm⁻¹, and are left out of the lines, the total and the shares.", "Its harmonic spectrum, by frozen waves, has a mode of 24i cm⁻¹ at X, so the crystal may distort at 0 K, and all of this is for the undistorted structure."]}, "run_times": {"this_property": ["r²SCAN DFPT Γ-point phonons, permittivity and Born charges with their ground state (24 atoms, 45 k-points, further k-points of its own for the field's response): 62 s on 16 vCPUs (Intel Xeon).", "r²SCAN DFPT Raman tensors and χ⁽²⁾ with their ground state (24 atoms, 16 k-points, 45-point k-mesh for the density and further k-points of its own for the field's response): 67 s on 16 vCPUs (AMD EPYC).", "Together these used 34 vCPU-minutes."]}}